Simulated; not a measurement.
{"property": "core-level binding energies and their shifts (XPS)", "surface": "hydroxylated monoclinic HfO₂(-111), with 2.3 terminal OH and 2.3 bridging OH per nm²", "species": "F2 (fluorine), after a reaction on the surface. It is split into 2 × F (bonded to the surface's Hf). Within the adsorbate 1 F–F bond opened. Within the slab 1 Hf–O bond opened and 1 Hf–O and 1 O–O bonds formed.", "structure_from": "r²SCAN+rVV10 in our DFT code relaxed it, after a search with a learned potential. That search was for the whole adsorbate and met this product on the way, so other products may lie lower, and the barrier to it wasn't calculated. In that functional it lies at -4.74 eV from the clean slab and the free adsorbate.", "series": ["Core levels of the products of the adsorption of the halogens on hydroxylated monoclinic HfO₂(-111), with 2.3 terminal OH and 2.3 bridging OH per nm², changing the halogen", "Core levels of the products of the adsorption of fluorinating gases on hydroxylated monoclinic HfO₂(-111), with 2.3 terminal OH and 2.3 bridging OH per nm², changing the gas", "Core levels of the products of the adsorption of F2 on hydroxylated crystalline oxides, changing the oxide", "Core levels of the products of the adsorption of F2 on hydroxylated HfO₂, changing its form and face", "Core levels of the products of the adsorption of F2 on the metals, nitrides and oxides that meet in selective deposition, changing the surface", "Core levels of the products of the adsorption of F2 on monoclinic HfO₂(-111), changing how the surface is ended"], "slab": "The slab was cut from the bulk crystal, with 3 trilayers, of which the lowest is held. Water was split on it, at places that were sought with the learned potential PET-MAD and ranked in r²SCAN+rVV10. Its back has the same ending, which is held too. Here its cell has 12 H, 78 O, 36 Hf and 2 F in all, on 1.31 nm², which makes 0.76 of the added species per nm². A terminal OH can lean over to bridge two Hf at almost no change of energy, so an adsorbate can move it. On the like face of ZrO₂ every OH is bridging.", "definition": "A binding energy is the energy that takes one electron out of that atom's core shell, with the other electrons relaxed and the nuclei held, as in the main line of an X-ray photoelectron spectrum (XPS). It counts from the clean face's vacuum level, with the substrate's own lines held where they are on the clean face, as spectra are aligned in practice. A measured spectrum counts from the sample's Fermi level, and so lies several eV lower, so it's the distances between the lines here, the substrate's included, that compare with one. A shift is this line less the other, so that a positive one is a higher binding energy. Its initial-state part is the change in the depth of the shell's Kohn–Sham level without a hole, and its final-state part is the rest, which is negative where the hole is better screened. Satellites, multiplets and vibrations are left out.", "method": "Plane-wave PAW DFT in VASP 6.6.1, in r²SCAN, HSE06 and PBEsol, all on that one structure, with a cutoff of 450 eV, real-space projectors, Gaussian smearing of 0.05 eV, the Γ point, and the Coulomb kernel cut off across the vacuum. The PAW files are H, O, Hf_sv_GW and F. Each energy is the difference of two self-consistent total energies, with and without the hole (ΔSCF). The hole is spherical and has no spin, and the rest of the core is frozen. The runs have no spin. The electron leaves the slab. Our own classical correction turns the thin slab, with a hole in every cell, into a thick solid with one hole. It treats the hole as a charge in a layered dielectric (after Komsa and Pasquarello, Phys. Rev. Lett. 110, 095505, 2013), whose permittivity is the slab's own answer to a field in r²SCAN. With a hole the bands' fillings are held, with few or no empty bands, so VASP's warnings of too few bands and of their order are expected. The energy is minimised until a step gains under 3 meV, or for at most 16 steps (twice, if those still gain over 30), in PBEsol from the ground state's orbitals, and then in each other functional from the last one's. That aims at the state which grows out of the ground state, though where the hole pulls an empty level down, electrons can drift into it. Charges are Bader's, from critic2, and count the hole's own. They're only a rough guide to a shift, since a hole makes its atom's basin swell, and the border between two atoms of one element moves easily. So a species' gain of Bader electrons overstates what the hole draws from the slab, most of all where its atom is bonded to the surface. A bond here is a distance within about 0.4 Å of the sum of two covalent radii.", "scale": "The calculation gives only differences, so each functional is made to match one measured line of each element, which no shift depends on: F 1s at 694.31 eV in HF gas (as given by Beach, 1985); Hf 4f7/2 at 14.2 eV from the Fermi level in hafnium (as given by the X-Ray Data Booklet), with HSE06 made to match r²SCAN on HfCl4 gas instead; O 1s at 539.9 eV in H2O gas (as given by Ozaki et al., 2016). ", "known_errors": "Our lab check was on OH, water and small molecules on oxides, half of them on TiO₂. r²SCAN missed 14 measured shifts between two lines of one element in one sample by 0.30 eV on average, or 11% of their mean size (HSE06 by 0.31 eV and PBEsol by 0.29 eV), and by 1.1 at most, and had the right sign in 14 of the 14 of 0.2 eV or more. It missed 4 distances between lines of unlike elements by 0.34 eV on average, or 0.16% (HSE06 by 0.26 eV and PBEsol by 0.53 eV), and by 0.5 at most. That met our own marks. It had no case like this one, with such a species on this sort of substrate, so these values' errors may be larger. A transition metal's own line in a compound is less sure: r²SCAN missed 6 measured shifts of Ti, Cr, Fe and Co between gases by 0.45 eV on average, or 18% (HSE06 by 0.30 eV). The scale of Hf is set in a metallic crystal, and carries over to other materials less well. On such scales r²SCAN's binding energies of gases were off from measurements by -0.1 to +0.1 eV for Sn, -1.2 to -0.3 eV for Ti, -1.1 to -0.3 eV for Cr, +0.3 to +0.4 eV for Fe and +0.2 to +0.9 eV for Co (at most 0.3%), and no other element was tested. A distance between such a line and another element's has that error too, and shifts between like compounds should be surer. On the molecules by which we chose the PAW files, r²SCAN's shifts differed on average from those of all-electron PySCF, whose whole core relaxes, by 0.03 eV for F (3%; 8 molecules; 0.01 eV in the final-state part alone), 0.04 eV for Hf (2%; 3 molecules; 0.25 eV in the final-state part alone) and 0.03 eV for O (2%; 8 molecules; 0.05 eV in the final-state part alone). In tests on a few insulators and semiconductors, a line moved by 0.03 eV on average and 0.16 at most with the holes twice as far apart, at the same coverage (21 holes, in PBEsol); by 0.03 eV on average and 0.10 at most with a thicker slab (9 holes, in PBEsol); by 0.01 eV on average and 0.08 at most with a finer k-mesh (15 holes, in PBEsol); by 0.03 eV on average and 0.13 at most with a cutoff of 600 eV and exact projectors (9 holes, in r²SCAN). Between our thin slabs of one compound, the distance of the substrate's own lines from each other varies by up to about 0.4 eV (0.7 in SrTiO₃). No shift of a surface species from a free molecule was checked against measurements, and such a one also has the error of the face's vacuum level. The lines are for this coverage, and include the field of the species in the other cells. In three PBEsol tests outside metals, a quarter of the coverage moved a line by 0.14 to 0.37 eV, or 14 to 27% of the species' change to the vacuum level. A line also depends on its structure: bonds 0.02 Å shorter moved one molecule's Hf 4f by 0.22 eV.", "substrate": {"about": "Its own lines are of a hole on one atom near the clean slab's middle, which is only 5 Å under its outermost atoms, moved by their initial-state shifts to the mean of that element's atoms there.", "binding_energy_eV": {"Hf 4f7/2": {"r²SCAN": 21.33, "HSE06": 21.31, "PBEsol": 20.97}, "O 1s": {"r²SCAN": 535.2, "HSE06": 535.2, "PBEsol": 535.35}}, "standard_deviation_of_those_atoms'_levels_in_r²SCAN_eV": {"Hf": 0.05, "O": 0.21}, "electronic_permittivity_in_the_slab's_middle_in_r²SCAN": 4.4, "change_of_the_vacuum_level_from_the_clean_face's_in_r²SCAN_eV": 0.27}, "lines": [{"line": "F 1s", "atom": "F1", "which_is": "F, bonded to Hf of the surface", "atoms_like_it_with_itself": 2, "bond_lengths_ang": {"surface Hf": [1.99]}, "hydrogen_bonds": ["accepted from O, 1.71 Å from the H"], "height_over_the_clean_face's_outermost_heavy_atom_ang": 0.3, "binding_energy_eV": {"r²SCAN": 689.19, "HSE06": 689.11, "PBEsol": 689.25}, "shifts": [{"from": "free F2's F bonded to F", "eV": {"r²SCAN": -7.56, "HSE06": -7.62, "PBEsol": -7.6}, "initial-state_part_in_r²SCAN_eV": -4.68, "final-state_part_in_r²SCAN_eV": -2.88}], "in_r²SCAN": {"bader_charge_without_and_with_the_hole_e": [-0.73, 0.02], "species'_gain_of_bader_electrons_with_the_hole": 0.26, "range_of_the_like_atoms'_initial-state_shifts_from_this_one_eV": [0.0, 0.11], "correction_for_the_hole's_images_already_included_eV": 2.47}}, {"line": "Hf 4f7/2", "atom": "Hf2", "which_is": "surface Hf bonded to 6 O, and to F of the species", "atoms_like_it_with_itself": 2, "bond_lengths_ang": {"O": [2.01, 2.14, 2.17, 2.17, 2.17, 2.3], "species F": [1.99]}, "height_over_the_clean_face's_outermost_heavy_atom_ang": -1.5, "binding_energy_eV": {"r²SCAN": 21.43, "HSE06": 21.42, "PBEsol": 21.08}, "shifts": [{"from": "the substrate's own line", "eV": {"r²SCAN": 0.1, "HSE06": 0.11, "PBEsol": 0.1}, "initial-state_part_in_r²SCAN_eV": -0.18, "final-state_part_in_r²SCAN_eV": 0.28}], "in_r²SCAN": {"bader_charge_without_and_with_the_hole_e": [2.68, 2.85], "range_of_the_like_atoms'_initial-state_shifts_from_this_one_eV": [0.0, 0.16], "correction_for_the_hole's_images_already_included_eV": 2.27}}, {"line": "O 1s", "atom": "O3", "which_is": "surface O bonded to O and 3 Hf", "atoms_like_it_with_itself": 1, "bond_lengths_ang": {"O": [1.47], "Hf": [2.24, 2.3, 2.31]}, "height_over_the_clean_face's_outermost_heavy_atom_ang": -1.4, "doubt": "Its energy was slow to settle, probably as electrons drifted into a level that the hole pulls down. So every functional's value may include some or all of that transfer, and a measured line may be split, or lie higher. ", "binding_energy_eV": {"r²SCAN": 538.18, "HSE06": 538.3, "PBEsol": 538.24}, "shifts": [{"from": "the substrate's own line", "eV": {"r²SCAN": 2.97, "HSE06": 3.1, "PBEsol": 2.89}, "initial-state_part_in_r²SCAN_eV": 2.3, "final-state_part_in_r²SCAN_eV": 0.67}], "in_r²SCAN": {"bader_charge_without_and_with_the_hole_e": [-0.71, -0.4], "correction_for_the_hole's_images_already_included_eV": 2.3}}, {"line": "Hf 4f7/2", "atom": "Hf4", "which_is": "surface Hf bonded to 7 O", "atoms_like_it_with_itself": 1, "bond_lengths_ang": {"O": "1.98 to 2.29"}, "height_over_the_clean_face's_outermost_heavy_atom_ang": -1.9, "binding_energy_eV": {"r²SCAN": 21.59, "HSE06": 21.6, "PBEsol": 21.23}, "shifts": [{"from": "the substrate's own line", "eV": {"r²SCAN": 0.27, "HSE06": 0.29, "PBEsol": 0.25}, "initial-state_part_in_r²SCAN_eV": 0.12, "final-state_part_in_r²SCAN_eV": 0.15}], "in_r²SCAN": {"bader_charge_without_and_with_the_hole_e": [2.63, 2.79], "correction_for_the_hole's_images_already_included_eV": 2.21}}, {"line": "O 1s", "atom": "O5", "which_is": "surface O bonded to H, O and Hf", "atoms_like_it_with_itself": 1, "bond_lengths_ang": {"H": [0.99], "O": [1.47], "Hf": [2.28]}, "hydrogen_bonds": ["donated to F, 1.71 Å from the H"], "height_over_the_clean_face's_outermost_heavy_atom_ang": -0.1, "doubt": "Its energy was slow to settle, probably as electrons drifted into a level that the hole pulls down. So every functional's value may include some or all of that transfer, and a measured line may be split, or lie higher. ", "binding_energy_eV": {"r²SCAN": 538.92, "HSE06": 539.08, "PBEsol": 538.86}, "shifts": [{"from": "the substrate's own line", "eV": {"r²SCAN": 3.72, "HSE06": 3.89, "PBEsol": 3.51}, "initial-state_part_in_r²SCAN_eV": 2.86, "final-state_part_in_r²SCAN_eV": 0.86}], "in_r²SCAN": {"bader_charge_without_and_with_the_hole_e": [-0.73, -0.47], "correction_for_the_hole's_images_already_included_eV": 2.34}}], "agreement_of_the_functionals": {"shifts_whose_sign_they_agree_on": 5, "shifts_whose_sign_they_disagree_on": 0, "their_mean_span": "0.14 eV, or 5% of the shifts' mean size"}, "clean_face's_top_atoms'_binding_energies_in_r²SCAN_eV": ["O bonded to H and Hf, 0.0 Å deep: 535.96", "Hf bonded to 7 O, 1.9 Å deep: 21.28", "Hf bonded to 7 O, 2.2 Å deep: 21.59", "O bonded to H and 2 Hf, 0.6 Å deep: 536.22", "O bonded to 3 Hf, 1.3 Å deep: 534.75", "O bonded to 3 Hf, 1.2 Å deep: 535.15", "Hf bonded to 6 O, 1.9 Å deep: 21.52", "O bonded to 4 Hf, 2.8 Å deep: 535.51", "O bonded to 3 Hf, 2.0 Å deep: 534.75", "O bonded to 3 Hf, 1.7 Å deep: 535.11", "O bonded to 3 Hf, 3.2 Å deep: 535.19"], "structure": {"about": "In Å, with z along the outward normal. The atoms with lines are numbered, and the rest of the species and the slab's nearest atoms follow.", "cell_ang": [[11.87, 0.0, 0.0], [-4.945, 11.033, 0.0], [0.0, 0.0, 22.0]], "atoms": ["F1 0.00 0.00 0.00", "Hf2 0.62 0.34 -1.86", "O3 -0.30 -1.77 -1.76", "Hf4 0.14 -3.91 -2.25", "O5 -0.17 -2.49 -0.49", "F -2.67 -1.77 -0.44", "H -0.01 -1.71 0.10", "H -3.46 -3.55 -0.52", "Hf -2.50 -1.33 -2.34", "O 0.14 -4.00 -4.23", "O 1.87 1.85 -2.29", "O 1.21 -5.63 -2.37", "O 2.11 -3.23 -2.11", "O -1.13 -5.39 -1.50", "O 1.56 -0.75 -3.44", "O -1.17 0.21 -3.08", "O -0.48 2.19 -1.56", "O 2.40 -0.57 -1.01", "O -1.96 -3.31 -2.95", "O -4.44 -1.89 -2.41", "H 2.88 0.12 -0.50", "O -3.98 -4.23 -0.98", "O -3.53 0.50 -2.12", "Hf 3.21 -5.04 -2.29", "Hf -0.06 -7.23 -2.03", "Hf 0.76 3.67 -2.29", "Hf -2.92 -5.29 -2.58", "Hf 3.29 -1.60 -2.58", "Hf -1.64 -3.18 -5.08", "Hf -2.26 2.08 -2.57"]}, "run_times": ["the ground state of a slab in VASP, in PBEsol and then r²SCAN and then HSE06, with its answer to a field (128 atoms): 3,428 s on 16 vCPUs (AMD EPYC).", "a core hole of a slab in VASP, in PBEsol and then r²SCAN and then HSE06, 5 runs (128 atoms): 1,615 to 4,243 s each on 16 vCPUs (AMD EPYC, Intel Xeon)."]}